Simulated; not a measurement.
{"series": "Permittivity and gap: rutile TiO₂ with 2 Ga for Ti and 1 O vacancy in 8 formula units, in the lowest arrangement found, as a (hkl) film clamped to the lattice of RuO₂", "what_changes": "the film's plane", "about": "These values are gathered from the members' own records, and the series may have further members that aren't given here. A pair of members is compared in the methods that have both. The methods disagree on it if two put it in opposite orders, each by more than any stated margin, and it's otherwise too close to tell if one is within that margin. Signs are counted likewise. A percentage is null where the mean size is within the margin. Agreement between methods doesn't show that they're right.", "quantities": [{"quantity": "1000 over the static permittivity normal to the film", "methods_and_checks": ["DFT in VASP at 0 K, in small ordered cells, from structures that the learned potential PET-MAD proposed. Each functional has its own relaxations. A ferroelectric cell's permittivity is that of one frozen domain. So a dopant or strain that makes it more polar can lower it here, and yet raise it at room temperature, by bringing the Curie point nearer. No such permittivity has a check against measurements. Of the checks against measurements that bear on such cells, r²SCAN+rVV10 passed 1 and missed 4, as the members' records say. It missed the check of changes with doping and alloying. A doped cell is one arrangement in one shape of cell, either of which can decide the sign of a change. Undoped rutile TiO₂ is much too soft here. Its permittivity in r²SCAN+rVV10 is about 270 along a and 440 along c, against a measured 90 and 167 at room temperature, and 115 and 251 at 4 K (Samara and Peercy). So it probably turns polar too readily with strain or dopants. In PBEsol even the stress-free crystal distorts, by its vibration at (½, ½, ¼), which the real one doesn't."], "members": [{"member": "(101)", "note": "As the cell repeats, its added Ga atoms form endless rows of sites under 4.7 Å apart. By formal charges, its ions' shifts give a polarisation in µC/cm² of 10.8 in r²SCAN+rVV10, 11.5 in PBEsol and 10.9 in the LDA. Since the film keeps the shear of its dopants' order, lengths in its plane differ by up to 1.3% in r²SCAN+rVV10 from those of an unsheared film on that electrode, whose permittivity could differ by tens of percent. Its own record lists a doubt.", "r²SCAN+rVV10": 13.4, "PBEsol": 11.9, "LDA": 13.3}, {"member": "(110)", "note": "As the cell repeats, its added Ga atoms form endless rows of sites under 4.7 Å apart. By formal charges, its ions' shifts give a polarisation in µC/cm² of 17.2 in r²SCAN+rVV10, 19.4 in PBEsol and 17.9 in the LDA. Since the film keeps the shear of its dopants' order, lengths in its plane differ by up to 1.6% in r²SCAN+rVV10 from those of an unsheared film on that electrode, whose permittivity could differ by tens of percent. Its own record lists a doubt.", "r²SCAN+rVV10": 12.3, "PBEsol": 12.3, "LDA": 13.5}], "agreement": {"margin": 0.4, "all methods": {"on_each_member's_sign": {"agree": 2, "disagree": 0}, "on_each_pair's_order": {"agree": 0, "disagree": 0, "too_close_to_tell": 1}}, "PBEsol against r²SCAN+rVV10": {"on_each_member's_sign": {"agree": 2, "disagree": 0}, "on_each_pair's_order": {"agree": 0, "disagree": 0, "too_close_to_tell": 1}, "mean_difference": -0.75, "mean_absolute_difference_as_percent_of_the_mean_size": 5.8, "mean_absolute_difference_in_changes_between_members_as_percent_of_their_mean_size": 136.4}, "LDA against r²SCAN+rVV10": {"on_each_member's_sign": {"agree": 2, "disagree": 0}, "on_each_pair's_order": {"agree": 0, "disagree": 0, "too_close_to_tell": 1}, "mean_difference": 0.55, "mean_absolute_difference_as_percent_of_the_mean_size": 5.1, "mean_absolute_difference_in_changes_between_members_as_percent_of_their_mean_size": 118.2}}}, {"quantity": "1000 over the mean static permittivity", "methods_and_checks": ["DFT in VASP at 0 K, in small ordered cells, from structures that the learned potential PET-MAD proposed. Each functional has its own relaxations. A ferroelectric cell's permittivity is that of one frozen domain. So a dopant or strain that makes it more polar can lower it here, and yet raise it at room temperature, by bringing the Curie point nearer. No such permittivity has a check against measurements. Of the checks against measurements that bear on such cells, r²SCAN+rVV10 passed 1 and missed 4, as the members' records say. It missed the check of changes with doping and alloying. A doped cell is one arrangement in one shape of cell, either of which can decide the sign of a change. Undoped rutile TiO₂ is much too soft here. Its permittivity in r²SCAN+rVV10 is about 270 along a and 440 along c, against a measured 90 and 167 at room temperature, and 115 and 251 at 4 K (Samara and Peercy). So it probably turns polar too readily with strain or dopants. In PBEsol even the stress-free crystal distorts, by its vibration at (½, ½, ¼), which the real one doesn't."], "members": [{"member": "(101)", "note": "As the cell repeats, its added Ga atoms form endless rows of sites under 4.7 Å apart. By formal charges, its ions' shifts give a polarisation in µC/cm² of 10.8 in r²SCAN+rVV10, 11.5 in PBEsol and 10.9 in the LDA. Since the film keeps the shear of its dopants' order, lengths in its plane differ by up to 1.3% in r²SCAN+rVV10 from those of an unsheared film on that electrode, whose permittivity could differ by tens of percent. Its own record lists a doubt.", "r²SCAN+rVV10": 13.3, "PBEsol": 12.4, "LDA": 13.0}, {"member": "(110)", "note": "As the cell repeats, its added Ga atoms form endless rows of sites under 4.7 Å apart. By formal charges, its ions' shifts give a polarisation in µC/cm² of 17.2 in r²SCAN+rVV10, 19.4 in PBEsol and 17.9 in the LDA. Since the film keeps the shear of its dopants' order, lengths in its plane differ by up to 1.6% in r²SCAN+rVV10 from those of an unsheared film on that electrode, whose permittivity could differ by tens of percent. Its own record lists a doubt.", "r²SCAN+rVV10": 13.2, "PBEsol": 13.6, "LDA": 14.0}], "agreement": {"margin": 0.4, "all methods": {"on_each_member's_sign": {"agree": 2, "disagree": 0}, "on_each_pair's_order": {"agree": 0, "disagree": 0, "too_close_to_tell": 1}}, "PBEsol against r²SCAN+rVV10": {"on_each_member's_sign": {"agree": 2, "disagree": 0}, "on_each_pair's_order": {"agree": 0, "disagree": 0, "too_close_to_tell": 1}, "mean_difference": -0.25, "mean_absolute_difference_as_percent_of_the_mean_size": 4.9, "mean_absolute_difference_in_changes_between_members_as_percent_of_their_mean_size": null}, "LDA against r²SCAN+rVV10": {"on_each_member's_sign": {"agree": 2, "disagree": 0}, "on_each_pair's_order": {"agree": 0, "disagree": 0, "too_close_to_tell": 1}, "mean_difference": 0.25, "mean_absolute_difference_as_percent_of_the_mean_size": 4.2, "mean_absolute_difference_in_changes_between_members_as_percent_of_their_mean_size": null}}}, {"quantity": "the permittivity between fields of ±1 MV/cm normal to the film", "methods_and_checks": ["DFT in VASP at 0 K, in small ordered cells, from structures that the learned potential PET-MAD proposed. Each functional has its own relaxations. Of the checks against measurements that bear on such cells, r²SCAN+rVV10 passed none and missed 1, as the members' records say. A doped cell is one arrangement in one shape of cell, either of which can decide the sign of a change."], "members": [{"member": "(101)", "note": "As the cell repeats, its added Ga atoms form endless rows of sites under 4.7 Å apart. Since the film keeps the shear of its dopants' order, lengths in its plane differ by up to 1.3% in r²SCAN+rVV10 from those of an unsheared film on that electrode, whose permittivity could differ by tens of percent. Its own record lists a doubt.", "r²SCAN+rVV10": 74.6, "PBEsol": 86.4, "LDA": 74.8}, {"member": "(110)", "note": "As the cell repeats, its added Ga atoms form endless rows of sites under 4.7 Å apart. Since the film keeps the shear of its dopants' order, lengths in its plane differ by up to 1.6% in r²SCAN+rVV10 from those of an unsheared film on that electrode, whose permittivity could differ by tens of percent. Its own record lists a doubt.", "r²SCAN+rVV10": 94.4, "PBEsol": 90.4, "LDA": 82.4}], "agreement": {"margin": 2.5, "all methods": {"on_each_member's_sign": {"agree": 2, "disagree": 0}, "on_each_pair's_order": {"agree": 1, "disagree": 0}}, "PBEsol against r²SCAN+rVV10": {"on_each_member's_sign": {"agree": 2, "disagree": 0}, "on_each_pair's_order": {"agree": 1, "disagree": 0}, "mean_difference": 3.9, "mean_absolute_difference_as_percent_of_the_mean_size": 9.3, "mean_absolute_difference_in_changes_between_members_as_percent_of_their_mean_size": 79.8}, "LDA against r²SCAN+rVV10": {"on_each_member's_sign": {"agree": 2, "disagree": 0}, "on_each_pair's_order": {"agree": 1, "disagree": 0}, "mean_difference": -5.9, "mean_absolute_difference_as_percent_of_the_mean_size": 7.2, "mean_absolute_difference_in_changes_between_members_as_percent_of_their_mean_size": 61.6}}}, {"quantity": "the gap, in eV", "methods_and_checks": ["DFT in VASP at 0 K, in small ordered cells, from structures that the learned potential PET-MAD proposed. Each functional has its own relaxations, but for the hybrids and any G₀W₀, which are on the r²SCAN+rVV10 structures. Of the checks against measurements that bear on such cells, HSE06 passed 1 and missed none, as the members' records say. A doped cell is one arrangement in one shape of cell, either of which can decide the sign of a change."], "members": [{"member": "(101)", "note": "As the cell repeats, its added Ga atoms form endless rows of sites under 4.7 Å apart. Since the film keeps the shear of its dopants' order, lengths in its plane differ by up to 1.3% in r²SCAN+rVV10 from those of an unsheared film on that electrode, whose permittivity could differ by tens of percent. Its own record lists a doubt.", "r²SCAN+rVV10": 2.47, "PBEsol": 2.07, "LDA": 2.05, "HSE06": 3.71, "dielectric-dependent hybrid": 3.54}, {"member": "(110)", "note": "As the cell repeats, its added Ga atoms form endless rows of sites under 4.7 Å apart. Since the film keeps the shear of its dopants' order, lengths in its plane differ by up to 1.6% in r²SCAN+rVV10 from those of an unsheared film on that electrode, whose permittivity could differ by tens of percent. Its own record lists a doubt.", "r²SCAN+rVV10": 2.38, "PBEsol": 2.01, "LDA": 1.96, "HSE06": 3.62, "dielectric-dependent hybrid": 3.45}], "agreement": {"margin": 0.02, "all methods": {"on_each_member's_sign": {"agree": 2, "disagree": 0}, "on_each_pair's_order": {"agree": 1, "disagree": 0}}, "PBEsol against r²SCAN+rVV10": {"on_each_member's_sign": {"agree": 2, "disagree": 0}, "on_each_pair's_order": {"agree": 1, "disagree": 0}, "mean_difference": -0.385, "mean_absolute_difference_as_percent_of_the_mean_size": 15.9, "mean_absolute_difference_in_changes_between_members_as_percent_of_their_mean_size": 33.3}, "LDA against r²SCAN+rVV10": {"on_each_member's_sign": {"agree": 2, "disagree": 0}, "on_each_pair's_order": {"agree": 1, "disagree": 0}, "mean_difference": -0.42, "mean_absolute_difference_as_percent_of_the_mean_size": 17.3, "mean_absolute_difference_in_changes_between_members_as_percent_of_their_mean_size": 0.0}, "HSE06 against r²SCAN+rVV10": {"on_each_member's_sign": {"agree": 2, "disagree": 0}, "on_each_pair's_order": {"agree": 1, "disagree": 0}, "mean_difference": 1.24, "mean_absolute_difference_as_percent_of_the_mean_size": 51.1, "mean_absolute_difference_in_changes_between_members_as_percent_of_their_mean_size": 0.0}, "dielectric-dependent hybrid against r²SCAN+rVV10": {"on_each_member's_sign": {"agree": 2, "disagree": 0}, "on_each_pair's_order": {"agree": 1, "disagree": 0}, "mean_difference": 1.07, "mean_absolute_difference_as_percent_of_the_mean_size": 44.1, "mean_absolute_difference_in_changes_between_members_as_percent_of_their_mean_size": 0.0}}}]}